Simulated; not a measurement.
{"step": "Al(CH3)3Cl* + MoOCl3* → Al(CH3)2Cl* + MoO(CH3)Cl3*", "face": "Mo(110)", "about": "Part of a network of reactions for the thermal atomic layer deposition of Mo on itself. The slab was cut from the crystal at rev-vdW-DF2's lattice (a = 3.149 Å), and is 6.7 Å thick, with its lowest 50% of atoms held. In rev-vdW-DF2's tests of this slab with Cl, CO and an adatom, a finer k-mesh than the energies' moved an energy of adsorption by up to 0.03 eV (1.5%), a wider cell (where the site was the same) by 0.02 eV (0.8%), and more held layers by 0.02 eV (0.9%), where the percentages are of those energies' mean size. ", "method": "Plane-wave PAW DFT in our DFT code. rev-vdW-DF2 made the structures and vibrations, from starts that learned potentials proposed, and r²SCAN+rVV10, optB88-vdW and RPBE are single points on those structures. optB88-vdW is close kin to rev-vdW-DF2, so their agreement shows little, and RPBE has no dispersion, so it binds large fragments too weakly. A star marks what is adsorbed. Each fragment is alone in its cell on a clean face, where a film that grows is crowded and rough. Energies are electronic, with no zero-point energy unless they say so. The slab is Mo64, with its lowest 32 atoms held, in a cell of 1.12 nm² by 25 Å, with a dipole correction. Its k-mesh is 2×2 shifted for structures and 3×3 for energies, which are extrapolated from a Gaussian smearing of 0.2 eV. Each energy had a search for lower electronic states. rev-vdW-DF2's also tested for a magnet, and the other methods have spin only where it found one. Reactants and products are each at their lowest found, and apart, from runs that aren't among those timed here. For a metal complex that any cycle doses, a whole silane, H2, O2, O3 and N2O, that is only among the forms in which it lands from the gas.", "search": "The learned potential PET-MAD began 36 scans and 80 guesses with the bonds half made, and refined the lowest.", "known_errors": ["Against 9 binding energies of H, O and small molecules on Ru, Rh and Ir, derived from measurements, the mean absolute error was 0.33 eV (29% of the mean size) in rev-vdW-DF2, 0.49 (43%) in r²SCAN+rVV10, 0.33 (29%) in optB88-vdW and 0.29 (25%) in RPBE. In rev-vdW-DF2, all of them were too strong. RPBE's error is mostly that of NH₃ and two alkanes, which it binds too weakly or not at all. In rev-vdW-DF2, 7 differences between them of over 0.2 eV (0.61 on average) were 25% off, and 100% had the right sign. So rev-vdW-DF2 missed our pass mark (0.2 eV and 25%, with differences under 50% off and 85% right in sign). Trends between faces are barely tested. No measured case had a halogen, a precursor or a large ligand, or was on Mo or a compound.", "In all 26 whole reactions that were checked against tabulated enthalpies (of metal halides, carbonyls and RuO₄), all four methods put the way from the gaseous precursor to the film too far uphill, by a mean 1.6 to 1.9 eV a molecule (47% to 57% of the mean size). Their spread doesn't show this error, and how it's shared among the steps is unknown.", "A random 162 steps were searched again on PET-MAD alone, about three times as hard and from another seed. In rev-vdW-DF2 its top was over 0.1 eV lower (about 14% of a typical barrier) in 24, and that much higher in 11. Only 10 of the lower ones were converged saddles that lead to the products, and those were at most 0.5 eV lower.", "As a test of the program alone, VASP made r²SCAN+rVV10 single points on the same structures for 1099 steps of smaller fragments without spin. Its barriers differed from our DFT code's by a mean 0.004 eV (0.6% of their mean size), and by at most 0.03."], "outcome": "Its barrier is unknown, which doesn't show that the step is slow. The search with the potential found no path from these reactants to these products.", "notes": ["MoO(CH3)Cl3* has no energy, as it relaxed to MoOCl3* + CH3*."], "doubts": ["Some of these results are doubtful; see the notes after them."], "notes_on_the_results": {"doubts": ["Al(CH3)3Cl* has a pose 1.23 eV lower in rev-vdW-DF2 that counts as broken, though its Al–C distance is only 2.76 Å, so its energy depends on where a bond is taken to end."]}, "run_times": ["a search for a fragment's poses with the learned potential PET-MAD (114 atoms): 1,337 s on 16 vCPUs (Intel Xeon).", "a search for a step's saddles with the learned potential PET-MAD (119 atoms): 1,648 s on 16 vCPUs (Intel Xeon)."]}